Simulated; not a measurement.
{"formula": "C12H7Br3O", "space_group": "P-1", "property": "spin–orbit splittings at the band edges", "method": {"name": "r²SCAN with spin–orbit coupling", "program": "dft", "known_error": "In our tests on 11 semiconductors with no atom heavier than tellurium, r²SCAN's split-off energies were typically 5% under the measured ones (in Carrier and Wei, arXiv:cond-mat/0403409), while its gaps are usually too narrow, and its spin splittings have had only one test against measurement (Sakano et al., arXiv:1205.3005)."}, "notes": ["The bands, and so the gap, were made self-consistent with spin–orbit coupling, with no atom moved.", "The crystal has an inversion, which with time reversal keeps every level twofold, so no band's spins are split.", "Coordinates of k are in the reciprocal axes of the conventional cell.", "The remaining notes are on the crystal's structure and ground state.", "In a crystal of molecules, the gap in r²SCAN+rVV10 was typically 35 to 45% narrower than by G₀W₀ in our tests."], "values": {"r²SCAN_gap_without_the_coupling_eV": 3.56, "r²SCAN_gap_with_the_coupling_eV": 3.56, "valence_top_at": "near k = (0.08, −0.08, 0.42)", "conduction_bottom_at": "near k = (0.35, −0.27, 0.19)", "valence_spin_splitting_meV": 0, "valence_spin_splitting_coefficient_α_eV_Å": 0, "conduction_spin_splitting_meV": 0, "conduction_spin_splitting_coefficient_α_eV_Å": 0}, "structure": {"cell": {"a": 5.962, "b": 9.826, "c": 11.244, "alpha": 109.13, "beta": 100.95, "gamma": 99.01}, "sites": [["C", "2i", 0.0123, 0.2838, 0.0626], ["C", "2i", 0.0388, 0.8761, 0.5921], ["C", "2i", 0.059, 0.1985, 0.9487], ["C", "2i", 0.0336, 0.2773, 0.4573], ["C", "2i", 0.0618, 0.8103, 0.1738], ["C", "2i", 0.0877, 0.0416, 0.3321], ["C", "2i", 0.1604, 0.6384, 0.9482], ["C", "2i", 0.231, 0.348, 0.4325], ["C", "2i", 0.2344, 0.7302, 0.1795], ["C", "2i", 0.2847, 0.6433, 0.0676], ["C", "2i", 0.2875, 0.1095, 0.308], ["C", "2i", 0.3583, 0.2636, 0.3589], ["H", "2i", 0.0651, 0.6583, 0.4839], ["H", "2i", 0.1059, 0.2873, 0.1564], ["H", "2i", 0.192, 0.9329, 0.5738], ["H", "2i", 0.285, 0.4679, 0.4698], ["H", "2i", 0.3857, 0.044, 0.2497], ["H", "2i", 0.4211, 0.5836, 0.0751], ["H", "2i", 0.5129, 0.3165, 0.3389], ["O", "2i", 0.006, 0.8891, 0.2841], ["Br", "2i", 0.2356, 0.5243, 0.7955], ["Br", "2i", 0.2868, 0.0861, 0.9582], ["Br", "2i", 0.4087, 0.7443, 0.3435]], "relaxed_in": "r²SCAN+rVV10", "starting_structure": "a measured one from the Crystallography Open Database"}, "ground_state": {"method": "r²SCAN+rVV10", "program": "dft", "energy_above_hull_meV_per_atom": 254, "magnetic_order": "none"}, "notes_on_the_results": {"notes": ["Without the coupling, neither edge is a threefold level that lies clear of the other bands, so no split-off energy is given.", "The remaining notes are on the crystal's structure and ground state.", "Its volume ends 7% smaller than in the measured structure from which it began. The calculation leaves out thermal and zero-point expansion."]}, "run_times": {"this_property": ["r²SCAN single point, 2 runs (46 atoms): 9 s (16 k-points) and 19 s (72 k-points) on 16 vCPUs (AMD EPYC).", "r²SCAN single point with band energies, 3 runs (46 atoms, 16 k-points): from 10 s (bands at 15 k-points) to 19 s (bands at 85 k-points) on 16 vCPUs (AMD EPYC), summing to 44 s.", "r²SCAN+SOC single point with band energies (46 atoms, 16 k-points, with a search for the band edges over many further k-points): 25 s on 16 vCPUs (AMD EPYC).", "Together these used 26 vCPU-minutes."]}}